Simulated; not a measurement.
{"subject": "a clean grain boundary", "material": "Ir (fcc)", "boundary": "Σ9 (5 5 11)/(1 1 13)[1-10] asymmetric tilt boundary", "method": "Plane-wave PAW DFT in our DFT code, at 0 K, without vibrations or spin–orbit coupling. The cell is a periodic bicrystal of 98 atoms, with two equivalent boundaries about 15 Å apart. r²SCAN relaxed its atoms (to 0.01 eV/Å, from a shaken start in place of the program's test for saddles) and its third vector, with the other two held at r²SCAN's bulk lattice. The boundary's energy is the bicrystal's excess over the perfect crystal, on the same k-points in the plane. The work of separation is the energy to part one boundary into two faces in the same repeat, so it has no plastic work and no larger reconstruction. The faces are as the cut leaves them, and may keep part of the boundary. r²SCAN relaxed the faces on a coarser mesh, and their energy is on the bicrystal's. The values in PBEsol and RPBE are single points on r²SCAN's structures, scaled evenly to each method's own bulk volume. The bicrystal's mesh has 72 k-points, a Gaussian smearing of 0.15 eV is extrapolated to none, and the smooth cutoff's middle is 570 eV in r²SCAN, 450 eV in PBEsol and 450 eV in RPBE. The search for lower electronic states was on for these energies.", "search": "Potentials only proposed the structures. 2,421 trials, many with annealing, varied the grains' slide and the boundary's number of atoms, in repeats of up to 2 coincidence cells. Most ran on the learned potential NEP89, and the learned potential PET-MAD ranked the best. The first two searches, which were independent, ended on the same energy. r²SCAN relaxed 5 candidates, and this is the lowest that ended soundly, or the simplest within 0.003 J/m² plus 0.7% of it. The cut is the weakest that the potential found among 65 flat and wavy ones, with the two weakest compared in r²SCAN.", "lab_check": "This sort missed its lab check, of clean boundaries in metals. The median of three of our higher-energy boundaries stood for a polycrystal. The energies were measured hot, and ours are at 0 K. Works of separation are unchecked.", "our_tests": "These are of samples from all our crystals. Of 62 boundaries searched again, about three times as long and from other seeds, 4 fell by 3 to 5% in energy and no other by over 1%. In 30, grains 1.7 times as thick changed the energy by 1.3% on average (at most 6.5%), and the excess volume by 0.03 Å (10% of its mean). Relaxing 13 again, with no symmetry and the program's own tolerances and test for saddles, left 12 within 0.5%, while one grain of the other transformed. On six, VASP's r²SCAN was within 3% of our DFT code's in the work of separation, and in the energy within 4%, or 0.003 J/m² for a twin of 0.02.", "geometry": {"disorientation_deg": 38.9, "lower_grain's_directions": {"x": "[1-10]", "y": "[11 11 -10]"}, "r²SCAN_lattice_constants_A": [3.845, 3.845, 3.845], "in_series": ["the misorientation of the (114) twin, on other planes through [1-10], at 13.3° (the plane's inclination to (114))"]}, "boundary_energy_J_m2": {"r²SCAN": 1.435, "PBEsol": 1.536, "RPBE": 1.305}, "work_of_separation_J_m2": {"r²SCAN": 4.77, "PBEsol": 5.14, "RPBE": 3.91}, "agreement": "The methods agree on the sign of the boundary's energy, and span 16% of r²SCAN's value. The methods agree on the sign of the work of separation, and span 26% of r²SCAN's value.", "r²SCAN_form": {"about": "A bond joins atoms within 3.28 Å. An atom is disturbed if its nearest shells, of twelve or more atoms, lie, as a root mean square, over a tenth of the shortest bond from their places in either grain. A hole's radius is the distance from its middle to the nearest nucleus. Counts are for one boundary.", "excess_volume_A3_per_A2": 0.21, "repeat_in_coincidence_cells": 1, "repeat's_area_A2": 48.3, "the_boundary's_plane_is": "no mirror or glide plane", "disturbed_atoms_per_nm2": 39.3, "net_bonds_missing_per_nm2": 22.8, "bonds_cut_in_separation_per_nm2": 45.5, "shortest_distances_A": {"bicrystal": {"Ir–Ir": 2.57}, "bulk": {"Ir–Ir": 2.72}}, "roomiest_hole's_radius_A": {"bicrystal": 2.09, "bulk": 1.92}}, "r²SCAN_sites": {"about": "The 12 most disturbed of the boundary's unlike sites, and then the bulk's.", "columns": ["element", "height_over_the_boundary_A", "in_each_repeat", "bonds", "shortest_bond_A", "mean_bond_A", "voronoi_volume_A3", "bader_charge_e"], "rows": [["Ir", -0.2, 1, 10, 2.61, 2.69, 15.2, 0.03], ["Ir", 0.21, 1, 10, 2.57, 2.68, 15.0, 0.0], ["Ir", 0.59, 1, 10, 2.61, 2.66, 14.8, 0.0], ["Ir", 0.91, 1, 9, 2.57, 2.63, 15.0, -0.03], ["Ir", -1.14, 1, 11, 2.65, 2.69, 14.5, 0.0], ["Ir", -1.54, 1, 11, 2.64, 2.69, 14.4, -0.02], ["Ir", -0.57, 1, 12, 2.72, 2.8, 15.6, -0.02], ["Ir", 2.77, 1, 10, 2.61, 2.67, 14.8, 0.01], ["Ir", -2.0, 1, 12, 2.67, 2.71, 14.1, -0.01], ["Ir", -1.6, 1, 12, 2.65, 2.74, 14.5, -0.01], ["Ir", 3.06, 1, 10, 2.57, 2.66, 14.7, -0.01], ["Ir", 1.32, 1, 12, 2.64, 2.75, 14.7, 0.01], ["Ir", "bulk", null, 12, 2.72, 2.72, 14.2, 0.0]]}, "r²SCAN_other_forms": [{"repeat_in_coincidence_cells": 1, "boundary_energy_J_m2": 1.535, "excess_volume_A3_per_A2": 0.24}, {"repeat_in_coincidence_cells": 2, "boundary_energy_J_m2": 1.606, "excess_volume_A3_per_A2": 0.24}], "r²SCAN_structure": {"about": "The relaxed bicrystal, in Cartesian Å. One boundary lies at z = 14.62, and the other at about -1.", "cell": [[2.719, 0.0, 0.0], [-1.359, 17.777, 0.0], [1.359, -4.406, 29.238]], "atoms": ["Ir 1.36 10.79 0.09", "Ir 1.36 4.07 0.49", "Ir 0.00 15.33 0.54", "Ir 0.00 8.57 0.95", "Ir 0.00 1.92 1.33", "Ir 1.36 13.13 1.38", "Ir 1.36 6.40 1.78", "Ir 1.36 -0.22 2.00", "Ir 0.00 10.96 2.36", "Ir 0.00 4.26 2.75", "Ir 1.36 15.39 2.91", "Ir 1.36 8.74 3.28", "Ir 1.36 2.06 3.62", "Ir 0.00 13.21 3.78", "Ir 0.00 6.55 4.14", "Ir 2.72 -0.12 4.41", "Ir 1.36 11.03 4.71", "Ir 1.36 4.37 5.09", "Ir 0.00 15.49 5.26", "Ir 0.00 8.85 5.61", "Ir 2.72 2.18 5.95", "Ir 1.36 13.30 6.13", "Ir 1.36 6.65 6.48", "Ir 1.36 0.00 6.78", "Ir 0.00 11.12 7.08", "Ir 0.00 4.47 7.44", "Ir 1.36 15.60 7.62", "Ir 1.36 8.93 7.96", "Ir 1.36 2.29 8.31", "Ir 0.00 13.41 8.47", "Ir 0.00 6.75 8.85", "Ir 2.72 0.12 9.15", "Ir 1.36 11.23 9.42", "Ir 1.36 4.57 9.78", "Ir 0.00 15.71 9.95", "Ir 0.00 9.03 10.29", "Ir 2.72 2.39 10.66", "Ir 1.36 13.52 10.82", "Ir 1.36 6.82 11.21", "Ir 1.36 0.22 11.56", "Ir 0.00 11.37 11.78", "Ir 2.72 4.65 12.19", "Ir 1.36 15.86 12.24", "Ir 1.36 9.20 12.62", "Ir 1.36 2.44 13.02", "Ir 0.00 13.70 13.08", "Ir 0.00 6.99 13.48", "Ir 2.72 0.24 14.05", "Ir 0.00 10.68 14.42", "Ir 1.36 15.38 14.77", "Ir 2.72 3.89 14.83", "Ir 1.36 12.78 15.15", "Ir 1.36 8.56 15.21", "Ir 1.36 5.95 15.53", "Ir 1.36 1.90 15.94", "Ir 1.36 -0.71 16.30", "Ir 0.00 14.36 16.82", "Ir 0.00 11.60 17.08", "Ir 0.00 8.99 17.39", "Ir 2.72 3.56 17.66", "Ir 2.72 6.32 17.68", "Ir 2.72 0.85 18.07", "Ir 2.72 -1.82 18.47", "Ir 1.36 13.20 18.84", "Ir 1.36 10.53 19.13", "Ir 1.36 7.86 19.40", "Ir 1.36 5.09 19.56", "Ir 1.36 2.43 19.80", "Ir 1.36 -0.27 20.18", "Ir 1.36 -3.00 20.53", "Ir 0.00 12.06 20.92", "Ir 2.72 9.39 21.21", "Ir 2.72 6.69 21.40", "Ir 2.72 3.98 21.59", "Ir 2.72 1.31 21.88", "Ir 2.72 -1.41 22.27", "Ir 1.36 13.64 22.63", "Ir 1.36 10.94 23.01", "Ir 1.36 8.28 23.24", "Ir 1.36 5.51 23.40", "Ir 1.36 2.85 23.67", "Ir 1.36 0.17 23.97", "Ir 1.36 -2.58 24.34", "Ir 0.00 12.53 24.74", "Ir 2.72 7.05 25.12", "Ir 2.72 9.81 25.15", "Ir 2.72 4.38 25.41", "Ir 2.72 1.77 25.72", "Ir 2.72 -0.99 25.98", "Ir 2.72 -3.69 26.50", "Ir 1.36 11.47 26.86", "Ir 1.36 7.42 27.28", "Ir 1.36 4.81 27.59", "Ir 1.36 0.59 27.65", "Ir 2.72 9.48 27.98", "Ir 1.36 -2.01 28.03", "Ir 2.72 2.69 28.39", "Ir 2.72 13.13 28.76"]}, "run_times": ["search for the boundary's low forms, on the learned potential NEP89 (in LAMMPS) and the learned potential PET-MAD, 2 runs: 1,145 to 1,176 s each on 16 vCPUs (AMD EPYC, Intel Xeon).", "r²SCAN relaxation of the bulk, in our DFT code (1 atoms): 14 s on 16 vCPUs (AMD EPYC).", "r²SCAN relaxation of one form of the boundary, with single points of it and of the perfect crystal, in our DFT code, 4 runs (97 to 100 atoms): 484 to 784 s each on 16 vCPUs (AMD EPYC).", "r²SCAN relaxation of one form of the boundary, with single points of it and of the perfect crystal, in our DFT code (196 atoms): 921 s on 32 vCPUs (AMD EPYC).", "r²SCAN single points of the bicrystal and the perfect crystal, in our DFT code, in which at least one calculation stopped for want of memory, 2 runs: 1,832 to 2,735 s each on 16 vCPUs (AMD EPYC, Intel Xeon).", "r²SCAN single points of the bicrystal and the perfect crystal, in our DFT code, 3 runs (97 to 196 atoms): 3,401 to 6,193 s each on 32 vCPUs (AMD EPYC).", "search for the weakest cut, on the learned potential PET-MAD (98 atoms): 149 s on 16 vCPUs (AMD EPYC).", "r²SCAN relaxation and single point of the cleaved cell, in our DFT code, 2 runs (98 atoms): 3,013 to 5,017 s each on 32 vCPUs (AMD EPYC, Intel Xeon).", "PBEsol relaxation of the bulk, in our DFT code (1 atoms): 16 s on 16 vCPUs (AMD EPYC).", "PBEsol single points of the bicrystal and the perfect crystal, in our DFT code, in which at least one calculation stopped for want of memory: 458 s on 16 vCPUs (AMD EPYC).", "PBEsol single points of the bicrystal and the perfect crystal, in our DFT code (98 atoms): 1,121 s on 32 vCPUs (AMD EPYC).", "PBEsol single point of the cleaved cell, in our DFT code (98 atoms): 1,376 s on 32 vCPUs (AMD EPYC).", "RPBE relaxation of the bulk, in our DFT code (1 atoms): 12 s on 16 vCPUs (AMD EPYC).", "RPBE single points of the bicrystal and the perfect crystal, in our DFT code, in which at least one calculation stopped for want of memory: 525 s on 16 vCPUs (AMD EPYC).", "RPBE single points of the bicrystal and the perfect crystal, in our DFT code (98 atoms): 1,729 s on 32 vCPUs (AMD EPYC).", "RPBE single point of the cleaved cell, in our DFT code (98 atoms): 1,000 s on 32 vCPUs (AMD EPYC)."]}